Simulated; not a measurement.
{"formula": "CeS", "space_group": "Fm-3m", "property": "relaxed structure and ground state", "method": {"name": "BEEF-vdW", "program": "VASP 6.6.1", "in_general": "The crystal is relaxed with density functional theory in VASP, a plane-wave PAW code, using BEEF-vdW, a nonlocal van der Waals functional that was trained on molecules, solids and surfaces, with spin. DFT starts from a learned potential's guess (PET-MAD or PET-OMat) where that lies near the starting structure, and from the starting structure too where the guess goes far. A few collinear magnetic orders are tried wherever a moment survives, and the relaxation keeps the starting symmetry unless such an order lowers it. All this is at 0 K, for perfectly ordered crystals, without zero-point energy, spin–orbit coupling or a Hubbard U. VASP gives the energies, forces and stresses, and our own optimiser moves the atoms and the cell, with the stress corrected for the finite cutoff.", "caveats": ["The ground state's runs didn't search the filling of the open d or f shell, so a state of lower energy, perhaps with a gap, may have been missed."]}, "notes": ["Ce's 4f electrons are in the valence. Functionals often place such levels poorly, and we haven't tested BEEF-vdW on them."], "caution": "Some of these results are doubtful; see the notes after them.", "values": {"volume_Å3_per_atom": 24.6, "density_g_per_cm3": 5.81, "formation_energy_eV_per_atom": -2.104, "band_gap_eV": 0.0, "magnetic_order": "antiferromagnetic", "net_spin_moment_μB_per_formula_unit": 0.0, "largest_atomic_spin_moment_μB": 1.01}, "structure": {"cell": {"a": 5.817}, "sites": [["Ce", "4a", 0, 0, 0], ["S", "4b", 0.5, 0.5, 0.5]], "relaxed_in": "BEEF-vdW", "starting_structure": "a measured one from the Crystallography Open Database", "before_relaxation": {"space_group": "Fm-3m", "cell": {"a": 5.778}, "sites": [["Ce", "4a", 0, 0, 0], ["S", "4b", 0.5, 0.5, 0.5]]}}, "measured": ["Measured at an unlisted temperature: a = 5.778 Å (Wyckoff, Crystal Structures, volume 1, 1963; COD 9008614). The relaxed volume is 2.0% larger."], "notes_on_the_results": {"notes": ["Relaxed CeS: space group Fm-3m, 2 atoms in the primitive cell, 24.60 Å³ per atom, 5.81 g/cm³", "Neighbours: Ce has 6 S at 2.91 Å [CeS₆ octahedron]. S has 6 Ce at 2.91 Å.", "Formation energy: −2.104 eV per atom, from fcc Ce (space group Fm-3m) and orthorhombic S₈ (space group Fddd).", "Magnetism: undecided, since the states that were compared may fill their orbitals differently. The results here are for the one that ends lowest, which is antiferromagnetic, with no net moment. Spins are opposed in 2/3 of the Ce–Ce pairs at 4.11 Å and in none at 5.82 Å. The spins form alternating (100) layers, 2.9 Å apart. The pairs that S bridges at over 140° are Ce–S–Ce at 5.82 Å (180°), all parallel. The moments within atomic spheres, whose radii are about 0.4 of each atom's shortest bond and so grow with it, are Ce ±1.01 μB.", "This is the lowest state found from 13 collinear starts. On the structure relaxed from parallel spins, rougher runs with fewer k-points give the states these energies in meV per Ce, by the share of Ce–Ce pairs that are opposed: this order (2/3 at 4.09 Å and none at 5.78 Å), −46; 2/3 at 4.09 Å and 1/3 at 5.78 Å, −46; half at 4.09 Å and all at 5.78 Å, −44; parallel, 0. With each relaxed and with the full k-points, this state lies 48 meV per Ce below parallel spins. The list leaves out the state without moments, which lies at +30.", "In our runs on such 4f spins, the parallel order and the best opposed one mostly lie within a few meV, so a difference this large probably comes from another filling of the 4f orbitals. It isn't counted as a coupling of the spins, and the order is in doubt.", "Band gap (BEEF-vdW): none, so it is a metal. The density of states at the Fermi level, averaged over about 0.1 eV, is 2.10 per eV per atom."], "on_the_method": {"caveats": ["In our runs on such 4f spins, the parallel order and the best opposed one mostly lie within a few meV, so a difference this large probably comes from another filling of the 4f orbitals. It isn't counted as a coupling of the spins, and the order is in doubt."]}}, "run_times": {"this_calculation": ["VASP, BEEF-vdW single point, 21 runs: from 15 s (2 atoms, 9×9×9 k-mesh, light settings) to 8.4 min (4 atoms, 96 k-points, spin-polarised, light settings) on 16 vCPUs, summing to 51 min.", "The learned potential PET-OMat, finite-difference Hessian to precondition DFT's relaxation, 9 runs: from 10 s (2 atoms) to 11 s (4 atoms) on 4 vCPUs (AMD EPYC), summing to 94 s.", "VASP, BEEF-vdW relaxation, 9 runs (spin-polarised): from 1.7 min (2 atoms, 1,024 k-points, 3 steps) to 35 min (4 atoms, 1,134 k-points, 5 steps) on 16 vCPUs, summing to 83 min.", "VASP, BEEF-vdW single point with band energies, 2 runs (4 atoms, 1,134 k-points, bands at 138 k-points, spin-polarised): 4.8 to 64 min each on 16 vCPUs.", "Together these used 54 vCPU-hours."]}}